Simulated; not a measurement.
{"pair": "Hf–W", "atomic_numbers": [72, 74], "series": ["Short-range repulsion between Hf and another atom", "Short-range repulsion between W and another atom"], "about": "The energy of two neutral atoms as they're pushed together, over that of the separate atoms in the same method. It sets how an ion scatters and slows in plasma etching, sputtering and implantation. Each value is that of the lowest electronic state found with the nuclei at rest. A real collision can be too fast to stay in that state, and can eject electrons, and in a solid the neighbours change the last few eV.", "method": "All-electron calculations in PySCF, spin-unrestricted, with scalar relativity (spin-free X2C), Gaussian nuclei, density fitting and no spin–orbit coupling. The basis is Dyall's uncontracted all-electron triple-zeta one, to which we added even-tempered diffuse functions, and d and f functions in its gaps. It has no counterpoise correction. Of the functionals, r²SCAN is the main one, and only ωB97M-V has a term for dispersion.", "search": "At each distance r²SCAN searched the spins and the numbers of filled σ, π, δ and φ orbitals, in the like double-zeta basis, with real orbitals and the symmetry C2v. It moved one electron at a time, tried the neighbouring distances' configurations and orbitals, and tried opposite spins on the two atoms. The other methods ranked up to twelve of its configurations within 2 eV of its lowest, in that basis. Its own lowest few and each of theirs were then run in the triple-zeta basis, where each method gives its lowest. They all start from r²SCAN's orbitals, so they can miss a state that it puts higher or lacks, as where Hartree–Fock would part the two spins further, or slide into another of the same symmetry. No solution's stability was tested, so one may be a saddle point, and too high. For each free atom, up to eight within 2 eV were run in every method. A d-block atom was also run from every high-spin filling of its s and d orbitals, and of their hybrids. Under about 100 eV, Hartree–Fock then made a like search of its own for the pair, and gives the lower of its two results. MP2 and CCSD(T) weren't run on that search's states.", "formulas": "ZBL, Kr–C and Molière aren't calculations of this pair. They're the general screened Coulomb formulas that simulators of sputtering and implantation use, with the last two on Firsov's screening length, as in SDTrimSP's manual (Mutzke et al., report IPP 2019-02).", "numerical_checks": "A sample of 89 pairs was searched again, about twice as widely. Atoms with open d shells are the hardest to search, and there is one such atom in 39 of those pairs, and two in 14. Of the sample's 1845 distances, the second search was over 0.05 eV lower at 5 (at worst by 0.08 eV, for Mg–La at 2.2 Å, or 4% of its energy of 2.11 eV), and the first at 4 (at worst by 0.12 eV, for Br–Zr at 2 Å, or 7.1% of its energy of -1.67 eV). At 24 test geometries of 12 pairs, a much finer grid, exact integrals on the same density, and dropping fewer nearly dependent functions each moved r²SCAN's repulsion by at most 0.004 eV, and at most 0.7%.", "lab_check": "This sort of pair hasn't been checked against measurements, which we have only for pairs of noble gases. Pairs of noble gases missed our check against 26 curves of 14 pairs, which were fitted to the scattering of fast beams between 1954 and 1974, and mostly come from one review (Leonas, Sov. Phys. Usp. 15, 266 (1973)). At the middles of those curves, from 0.4 to 78 eV, r²SCAN's closest approach is off by a mean 5.4% (the mark was 5%, the signed mean is +3.7% and the worst 13%), CCSD(T)'s by 5.4% and the ZBL formula's by 9.7%. In its changes between pairs, of a mean 0.61 Å, r²SCAN is off by 21% (the mark was a third), with the right sign in 219 of the 222 over 0.1 Å.", "doubts": ["All the methods lack spin–orbit coupling, which is strong in Hf and W. In rough tests of six pairs with W, Pt, Pb or Bi (smeared r²SCAN without spin, in the double-zeta basis), it raised the repulsion by 8 to 48% at 2 to 5 eV, and moved it by up to 5% near 35 eV, and by at most 0.6% over 200 eV. So the last few eV are probably too low, and the free atom's spin needn't be the real one's."], "free_atoms_in_r²SCAN": {"Hf": {"spin": 2, "highest_filled_level_eV": -3.78}, "W": {"spin": 6, "highest_filled_level_eV": -4.3}}, "energies_eV": [{"distance_Å": 0.4, "r²SCAN": 10120.4, "LDA": 10102.7, "PBE0": 10114.3, "ωB97M-V": 10118.7, "Hartree–Fock": 10114.6, "ZBL": 11939.4, "Kr–C": 10051.7, "Molière": 12390.8}, {"distance_Å": 0.45, "r²SCAN": 7052.2, "LDA": 7037.1, "PBE0": 7049.0, "ωB97M-V": 7052.5, "Hartree–Fock": 7054.7, "ZBL": 8366.5, "Kr–C": 6934.1, "Molière": 8866.5}, {"distance_Å": 0.5, "r²SCAN": 4960.6, "LDA": 4948.0, "PBE0": 4957.7, "ωB97M-V": 4960.4, "Hartree–Fock": 4961.1, "ZBL": 5998.5, "Kr–C": 4894.0, "Molière": 6437.4}, {"distance_Å": 0.6, "r²SCAN": 2519.1, "LDA": 2509.9, "PBE0": 2517.3, "ωB97M-V": 2518.7, "Hartree–Fock": 2519.0, "ZBL": 3250.8, "Kr–C": 2572.0, "Molière": 3501.0}, {"distance_Å": 0.7, "r²SCAN": 1345.4, "LDA": 1338.4, "PBE0": 1344.4, "ωB97M-V": 1345.5, "Hartree–Fock": 1346.6, "ZBL": 1857.8, "Kr–C": 1424.8, "Molière": 1961.2}, {"distance_Å": 0.8, "r²SCAN": 755.2, "LDA": 749.3, "PBE0": 754.8, "ωB97M-V": 755.7, "Hartree–Fock": 759.0, "ZBL": 1105.0, "Kr–C": 818.9, "Molière": 1121.9}, {"distance_Å": 0.9, "r²SCAN": 434.8, "LDA": 429.8, "PBE0": 434.9, "ωB97M-V": 435.6, "Hartree–Fock": 440.4, "ZBL": 678.8, "Kr–C": 483.1, "Molière": 652.1}, {"distance_Å": 1.0, "r²SCAN": 255.4, "LDA": 251.1, "PBE0": 255.7, "ωB97M-V": 256.3, "Hartree–Fock": 262.0, "ZBL": 428.7, "Kr–C": 290.4, "Molière": 383.8}, {"distance_Å": 1.1, "r²SCAN": 152.3, "LDA": 148.4, "PBE0": 152.7, "ωB97M-V": 153.2, "Hartree–Fock": 159.5, "ZBL": 277.4, "Kr–C": 177.0, "Molière": 228.1}, {"distance_Å": 1.2, "r²SCAN": 91.24, "LDA": 87.69, "PBE0": 91.71, "ωB97M-V": 92.14, "Hartree–Fock": 98.67, "ZBL": 183.4, "Kr–C": 109.0, "Molière": 136.7}, {"distance_Å": 1.3, "r²SCAN": 54.23, "LDA": 50.86, "PBE0": 54.64, "ωB97M-V": 55.05, "Hartree–Fock": 61.65, "ZBL": 123.7, "Kr–C": 67.75, "Molière": 82.53}, {"distance_Å": 1.4, "r²SCAN": 31.54, "LDA": 28.31, "PBE0": 31.88, "ωB97M-V": 32.27, "Hartree–Fock": 38.82, "ZBL": 84.96, "Kr–C": 42.38, "Molière": 50.11}, {"distance_Å": 1.5, "r²SCAN": 17.71, "LDA": 14.59, "PBE0": 18.0, "ωB97M-V": 18.38, "Hartree–Fock": 24.64, "ZBL": 59.28, "Kr–C": 26.66, "Molière": 30.58}, {"distance_Å": 1.6, "r²SCAN": 9.225, "LDA": 6.489, "PBE0": 9.596, "ωB97M-V": 10.13, "Hartree–Fock": 15.68, "ZBL": 41.95, "Kr–C": 16.85, "Molière": 18.75}, {"distance_Å": 1.8, "r²SCAN": 0.921, "LDA": -1.616, "PBE0": 1.3, "ωB97M-V": 1.691, "Hartree–Fock": 6.208, "ZBL": 21.77, "Kr–C": 6.815, "Molière": 7.126}, {"distance_Å": 2.0, "r²SCAN": -2.163, "LDA": -4.601, "PBE0": -1.874, "ωB97M-V": -1.364, "Hartree–Fock": 2.778, "ZBL": 11.73, "Kr–C": 2.79, "Molière": 2.742}, {"distance_Å": 2.2, "r²SCAN": -2.918, "LDA": -5.003, "PBE0": -2.654, "ωB97M-V": -2.142, "Hartree–Fock": 1.395, "ZBL": 6.494, "Kr–C": 1.154, "Molière": 1.066}], "closest_approach": {"about": "The turning point of a head-on collision with that energy in the centre-of-mass frame, by interpolating each method's energies.", "values": [{"energy_eV": 1, "distance_Å": {"r²SCAN": 1.797, "LDA": 1.711, "PBE0": 1.813, "ωB97M-V": 1.83, "ZBL": 2.874, "Kr–C": 2.233, "Molière": 2.214}, "formulas'_errors_in_%_of_r²SCAN's_distance": {"ZBL": 60.0, "Kr–C": 24.3, "Molière": 23.2}, "of_the_methods_but_Hartree–Fock": {"spread_in_%_of_r²SCAN's_distance": 6.6, "against_ZBL": "all stop the atoms closer together"}}, {"energy_eV": 3, "distance_Å": {"r²SCAN": 1.728, "LDA": 1.664, "PBE0": 1.74, "ωB97M-V": 1.752, "Hartree–Fock": 1.979, "ZBL": 2.472, "Kr–C": 1.984, "Molière": 1.981}, "formulas'_errors_in_%_of_r²SCAN's_distance": {"ZBL": 43.1, "Kr–C": 14.8, "Molière": 14.7}, "of_the_methods_but_Hartree–Fock": {"spread_in_%_of_r²SCAN's_distance": 5.1, "against_ZBL": "all stop the atoms closer together"}}, {"energy_eV": 10, "distance_Å": {"r²SCAN": 1.588, "LDA": 1.55, "PBE0": 1.594, "ωB97M-V": 1.602, "Hartree–Fock": 1.695, "ZBL": 2.053, "Kr–C": 1.715, "Molière": 1.73}, "formulas'_errors_in_%_of_r²SCAN's_distance": {"ZBL": 29.3, "Kr–C": 8.0, "Molière": 8.9}, "of_the_methods_but_Hartree–Fock": {"spread_in_%_of_r²SCAN's_distance": 3.3, "against_ZBL": "all stop the atoms closer together"}}, {"energy_eV": 30, "distance_Å": {"r²SCAN": 1.409, "LDA": 1.39, "PBE0": 1.411, "ωB97M-V": 1.413, "Hartree–Fock": 1.457, "ZBL": 1.701, "Kr–C": 1.474, "Molière": 1.504}, "formulas'_errors_in_%_of_r²SCAN's_distance": {"ZBL": 20.7, "Kr–C": 4.6, "Molière": 6.7}, "of_the_methods_but_Hartree–Fock": {"spread_in_%_of_r²SCAN's_distance": 1.6, "against_ZBL": "all stop the atoms closer together"}}, {"energy_eV": 100, "distance_Å": {"r²SCAN": 1.182, "LDA": 1.175, "PBE0": 1.183, "ωB97M-V": 1.184, "Hartree–Fock": 1.197, "ZBL": 1.356, "Kr–C": 1.218, "Molière": 1.262}, "formulas'_errors_in_%_of_r²SCAN's_distance": {"ZBL": 14.7, "Kr–C": 3.0, "Molière": 6.7}, "of_the_methods_but_Hartree–Fock": {"spread_in_%_of_r²SCAN's_distance": 0.7, "against_ZBL": "all stop the atoms closer together"}}, {"energy_eV": 300, "distance_Å": {"r²SCAN": 0.969, "LDA": 0.967, "PBE0": 0.97, "ωB97M-V": 0.97, "Hartree–Fock": 0.973, "ZBL": 1.082, "Kr–C": 0.993, "Molière": 1.047}, "formulas'_errors_in_%_of_r²SCAN's_distance": {"ZBL": 11.6, "Kr–C": 2.5, "Molière": 8.0}, "of_the_methods_but_Hartree–Fock": {"spread_in_%_of_r²SCAN's_distance": 0.4, "against_ZBL": "all stop the atoms closer together"}}, {"energy_eV": 1000, "distance_Å": {"r²SCAN": 0.751, "LDA": 0.749, "PBE0": 0.75, "ωB97M-V": 0.751, "Hartree–Fock": 0.751, "ZBL": 0.82, "Kr–C": 0.763, "Molière": 0.821}, "formulas'_errors_in_%_of_r²SCAN's_distance": {"ZBL": 9.2, "Kr–C": 1.7, "Molière": 9.4}, "of_the_methods_but_Hartree–Fock": {"spread_in_%_of_r²SCAN's_distance": 0.2, "against_ZBL": "all stop the atoms closer together"}}, {"energy_eV": 3000, "distance_Å": {"r²SCAN": 0.573, "LDA": 0.573, "PBE0": 0.573, "ωB97M-V": 0.573, "Hartree–Fock": 0.573, "ZBL": 0.614, "Kr–C": 0.575, "Molière": 0.626}, "formulas'_errors_in_%_of_r²SCAN's_distance": {"ZBL": 7.1, "Kr–C": 0.3, "Molière": 9.2}, "of_the_methods_but_Hartree–Fock": {"spread_in_%_of_r²SCAN's_distance": 0.1, "against_ZBL": "all stop the atoms closer together"}}]}, "momentum_transfer_cross_section": {"about": "The classical scattering integral of 1 − cos θ over the impact area, at that energy in the centre-of-mass frame, by our own quadrature. A calculated curve counts only where it's positive, so the pair's attraction is left out. The nuclear stopping is the energy that the moving atom loses to one at rest, integrated over the impact area, and so is that area times half its loss in a head-on collision. It's for the elements' mean masses, and leaves out electronic stopping.", "values": [{"energy_eV": 100, "area_Å²": {"r²SCAN": 4.93, "LDA": 4.86, "PBE0": 4.93, "ωB97M-V": 4.94, "ZBL": 6.59, "Kr–C": 5.21, "Molière": 5.53}, "formulas'_errors_in_%_of_r²SCAN's_area": {"ZBL": 33.8, "Kr–C": 5.8, "Molière": 12.3}, "nuclear_stopping": {"Hf on W": {"energy_in_the_laboratory_eV": 197, "eV_Å²": {"r²SCAN": 485.0, "ZBL": 650.0}}, "W on Hf": {"energy_in_the_laboratory_eV": 203, "eV_Å²": {"r²SCAN": 500.0, "ZBL": 669.0}}}}, {"energy_eV": 300, "area_Å²": {"r²SCAN": 3.39, "LDA": 3.37, "PBE0": 3.39, "ωB97M-V": 3.39, "ZBL": 4.26, "Kr–C": 3.55, "Molière": 3.89}, "formulas'_errors_in_%_of_r²SCAN's_area": {"ZBL": 25.7, "Kr–C": 4.8, "Molière": 14.9}, "nuclear_stopping": {"Hf on W": {"energy_in_the_laboratory_eV": 591, "eV_Å²": {"r²SCAN": 1000.0, "ZBL": 1260.0}}, "W on Hf": {"energy_in_the_laboratory_eV": 609, "eV_Å²": {"r²SCAN": 1030.0, "ZBL": 1300.0}}}}, {"energy_eV": 1000, "area_Å²": {"r²SCAN": 2.08, "LDA": 2.08, "PBE0": 2.08, "ωB97M-V": 2.08, "ZBL": 2.51, "Kr–C": 2.16, "Molière": 2.47}, "formulas'_errors_in_%_of_r²SCAN's_area": {"ZBL": 20.4, "Kr–C": 3.8, "Molière": 18.4}, "nuclear_stopping": {"Hf on W": {"energy_in_the_laboratory_eV": 1971, "eV_Å²": {"r²SCAN": 2050.0, "ZBL": 2470.0}}, "W on Hf": {"energy_in_the_laboratory_eV": 2030, "eV_Å²": {"r²SCAN": 2110.0, "ZBL": 2540.0}}}}, {"energy_eV": 3000, "area_Å²": {"r²SCAN": 1.25, "LDA": 1.24, "PBE0": 1.24, "ωB97M-V": 1.25, "ZBL": 1.45, "Kr–C": 1.27, "Molière": 1.49}, "formulas'_errors_in_%_of_r²SCAN's_area": {"ZBL": 16.4, "Kr–C": 1.9, "Molière": 20.0}, "nuclear_stopping": {"Hf on W": {"energy_in_the_laboratory_eV": 5913, "eV_Å²": {"r²SCAN": 3680.0, "ZBL": 4290.0}}, "W on Hf": {"energy_in_the_laboratory_eV": 6090, "eV_Å²": {"r²SCAN": 3790.0, "ZBL": 4410.0}}}}]}, "electronic_states": {"about": "In r²SCAN. The screening is the energy as a share of the bare nuclei's repulsion. The spin is the excess of electrons with one spin over those with the other, or 2S. Where S² is well over S(S + 1), the determinant mixes several spin states, and its spin needn't be the true ground state's. Other methods' spins are given where their lowest configuration's differs. A dipole is positive if the second atom's end is. The next configuration's energy is over the lowest's, and is given only where one that was run lies within 1 eV. It has to differ in its numbers of σ, π, δ or φ electrons, or of doubly filled orbitals.", "values": [{"distance_Å": 0.4, "screening": 0.0528, "electrons": "49 σ, 60 π, 28 δ, 9 φ", "spin": 2, "S²": 2.01, "highest_filled_level_eV": -3.48, "dipole_D": -2.2, "next_configuration_eV": 0.56, "starts_tried": 23}, {"distance_Å": 0.45, "screening": 0.0414, "electrons": "48 σ, 62 π, 28 δ, 8 φ", "spin": 2, "S²": 2.01, "highest_filled_level_eV": -3.2, "dipole_D": 0.95, "spin_in_other_methods": {"PBE0": 4, "ωB97M-V": 4, "Hartree–Fock": 4}, "next_configuration_eV": 0.32, "starts_tried": 21}, {"distance_Å": 0.5, "screening": 0.0323, "electrons": "49 σ, 61 π, 28 δ, 8 φ", "spin": 0, "S²": 1.01, "highest_filled_level_eV": -2.14, "dipole_D": -0.44, "spin_in_other_methods": {"Hartree–Fock": 2}, "next_configuration_eV": 0.03, "starts_tried": 17}, {"distance_Å": 0.6, "screening": 0.0197, "electrons": "50 σ, 60 π, 28 δ, 8 φ", "spin": 0, "S²": 0.0, "highest_filled_level_eV": -4.77, "dipole_D": 0.45, "starts_tried": 7}, {"distance_Å": 0.7, "screening": 0.0123, "electrons": "50 σ, 60 π, 28 δ, 8 φ", "spin": 0, "S²": 0.0, "highest_filled_level_eV": -5.05, "dipole_D": 0.32, "starts_tried": 6}, {"distance_Å": 0.8, "screening": 0.00787, "electrons": "50 σ, 60 π, 28 δ, 8 φ", "spin": 0, "S²": 0.0, "highest_filled_level_eV": -6.0, "dipole_D": 0.13, "starts_tried": 5}, {"distance_Å": 0.9, "screening": 0.0051, "electrons": "50 σ, 60 π, 28 δ, 8 φ", "spin": 0, "S²": 0.0, "highest_filled_level_eV": -5.42, "dipole_D": 0.21, "starts_tried": 5}, {"distance_Å": 1.0, "screening": 0.00333, "electrons": "50 σ, 60 π, 28 δ, 8 φ", "spin": 0, "S²": 0.0, "highest_filled_level_eV": -4.92, "dipole_D": 0.29, "starts_tried": 6}, {"distance_Å": 1.1, "screening": 0.00218, "electrons": "50 σ, 60 π, 28 δ, 8 φ", "spin": 0, "S²": 0.0, "highest_filled_level_eV": -4.65, "dipole_D": 0.26, "starts_tried": 7}, {"distance_Å": 1.2, "screening": 0.00143, "electrons": "50 σ, 60 π, 28 δ, 8 φ", "spin": 0, "S²": 0.0, "highest_filled_level_eV": -4.54, "dipole_D": 0.1, "starts_tried": 38}, {"distance_Å": 1.3, "screening": 0.000919, "electrons": "50 σ, 60 π, 28 δ, 8 φ", "spin": 0, "S²": 0.0, "highest_filled_level_eV": -4.19, "dipole_D": -0.14, "starts_tried": 42}, {"distance_Å": 1.4, "screening": 0.000576, "electrons": "50 σ, 60 π, 28 δ, 8 φ", "spin": 0, "S²": 0.0, "highest_filled_level_eV": -3.55, "dipole_D": -0.44, "starts_tried": 44}, {"distance_Å": 1.5, "screening": 0.000346, "electrons": "50 σ, 60 π, 28 δ, 8 φ", "spin": 0, "S²": 0.0, "highest_filled_level_eV": -3.13, "dipole_D": -0.77, "spin_in_other_methods": {"Hartree–Fock": 2}, "next_configuration_eV": 0.49, "starts_tried": 46}, {"distance_Å": 1.6, "screening": 0.000192, "electrons": "51 σ, 60 π, 27 δ, 8 φ", "spin": 2, "S²": 2.01, "highest_filled_level_eV": -3.75, "dipole_D": -1.57, "spin_in_other_methods": {"LDA": 0}, "next_configuration_eV": 0.28, "starts_tried": 45}, {"distance_Å": 1.8, "screening": 2.16e-05, "electrons": "51 σ, 60 π, 27 δ, 8 φ", "spin": 2, "S²": 2.02, "highest_filled_level_eV": -3.4, "dipole_D": -1.6, "spin_in_other_methods": {"Hartree–Fock": 4}, "next_configuration_eV": 0.02, "starts_tried": 44}, {"distance_Å": 2.0, "screening": -5.64e-05, "electrons": "52 σ, 60 π, 26 δ, 8 φ", "spin": 2, "S²": 2.42, "highest_filled_level_eV": -3.98, "dipole_D": -1.08, "spin_in_other_methods": {"Hartree–Fock": 4}, "next_configuration_eV": 0.29, "starts_tried": 46}, {"distance_Å": 2.2, "screening": -8.37e-05, "electrons": "52 σ, 60 π, 26 δ, 8 φ", "spin": 4, "S²": 6.06, "highest_filled_level_eV": -4.09, "dipole_D": -0.82, "spin_in_other_methods": {"LDA": 2}, "next_configuration_eV": 0.08, "starts_tried": 50}]}, "convergence_with_the_basis": [{"distance_Å": 0.6, "r²SCAN_eV": {"double_zeta": 2538.9, "triple_zeta": 2519.1, "quadruple_zeta": 2513.7}, "triple_over_quadruple_in_%": 0.2}, {"distance_Å": 1.0, "r²SCAN_eV": {"double_zeta": 261.2, "triple_zeta": 255.4, "quadruple_zeta": 252.4}, "triple_over_quadruple_in_%": 1.2}, {"distance_Å": 1.4, "r²SCAN_eV": {"double_zeta": 32.1, "triple_zeta": 31.54, "quadruple_zeta": 30.83}, "triple_over_quadruple_in_%": 2.3}, {"distance_Å": 1.8, "r²SCAN_eV": {"double_zeta": 1.065, "triple_zeta": 0.921, "quadruple_zeta": 0.825}, "triple_over_quadruple_in_%": 11.6}], "against_VASP": {"about": "How close VASP's PAW files can come. These are other runs than those above: r²SCAN without spin and with Fermi smearing of 0.3 eV, for the pair and its atoms, so that both codes treat spin and occupations alike. The values are free energies. VASP had its PBE-made files, a cubic box of 11 Å and the stated cutoff. Its error is against PySCF with all electrons, and includes those of its frozen cores, its overlapping spheres, its cutoff and its box, and that of PySCF's basis. The box's reached 3.5% in tests with Cs, at 3 eV. VASP's error is given as a percentage only where the all-electron repulsion is over 3 eV. A null is a run that didn't converge or finish, as VASP's may not where its spheres overlap far.", "values": [{"distance_Å": 1.2, "all_electrons_eV": 88.42, "VASP_eV": {"Hf and W at 400 eV": 3.918, "Hf_pv and W_sv at 400 eV": 93.64, "Hf_sv_GW and W_sv_GW at 900 eV": 99.12}, "error_in_%": {"Hf and W at 400 eV": -95.6, "Hf_pv and W_sv at 400 eV": 5.9, "Hf_sv_GW and W_sv_GW at 900 eV": 12.1}}, {"distance_Å": 1.3, "all_electrons_eV": 51.4, "VASP_eV": {"Hf and W at 400 eV": -1.733, "Hf_pv and W_sv at 400 eV": 55.67, "Hf_sv_GW and W_sv_GW at 900 eV": 59.81}, "error_in_%": {"Hf and W at 400 eV": -103.4, "Hf_pv and W_sv at 400 eV": 8.3, "Hf_sv_GW and W_sv_GW at 900 eV": 16.4}}, {"distance_Å": 1.4, "all_electrons_eV": 28.64, "VASP_eV": {"Hf and W at 400 eV": -4.914, "Hf_pv and W_sv at 400 eV": 31.25, "Hf_sv_GW and W_sv_GW at 900 eV": 34.02}, "error_in_%": {"Hf and W at 400 eV": -117.2, "Hf_pv and W_sv at 400 eV": 9.1, "Hf_sv_GW and W_sv_GW at 900 eV": 18.8}}, {"distance_Å": 1.5, "all_electrons_eV": 14.64, "VASP_eV": {"Hf and W at 400 eV": -6.492, "Hf_pv and W_sv at 400 eV": 15.98, "Hf_sv_GW and W_sv_GW at 900 eV": 17.74}, "error_in_%": {"Hf and W at 400 eV": -144.3, "Hf_pv and W_sv at 400 eV": 9.1, "Hf_sv_GW and W_sv_GW at 900 eV": 21.1}}, {"distance_Å": 1.6, "all_electrons_eV": 6.101, "VASP_eV": {"Hf and W at 400 eV": -7.103, "Hf_pv and W_sv at 400 eV": 6.671, "Hf_sv_GW and W_sv_GW at 900 eV": 7.767}, "error_in_%": {"Hf and W at 400 eV": -216.4, "Hf_pv and W_sv at 400 eV": 9.3, "Hf_sv_GW and W_sv_GW at 900 eV": 27.3}}, {"distance_Å": 1.8, "all_electrons_eV": -2.174, "VASP_eV": {"Hf and W at 400 eV": -7.12, "Hf_pv and W_sv at 400 eV": -2.166, "Hf_sv_GW and W_sv_GW at 900 eV": -1.814}}, {"distance_Å": 2.0, "all_electrons_eV": -5.047, "VASP_eV": {"Hf and W at 400 eV": -6.771, "Hf_pv and W_sv at 400 eV": -5.097, "Hf_sv_GW and W_sv_GW at 900 eV": -5.057}}, {"distance_Å": 2.2, "all_electrons_eV": -5.599, "VASP_eV": {"Hf and W at 400 eV": -6.156, "Hf_pv and W_sv at 400 eV": -5.612, "Hf_sv_GW and W_sv_GW at 900 eV": -5.649}}, {"distance_Å": 2.4, "all_electrons_eV": -5.187, "VASP_eV": {"Hf and W at 400 eV": -5.329, "Hf_pv and W_sv at 400 eV": -5.168, "Hf_sv_GW and W_sv_GW at 900 eV": -5.203}}]}, "notes_on_the_results": {"doubts": ["It has no MP2 or CCSD(T), since these atoms' levels have no common gap under which to freeze their cores and leave few enough electrons."]}, "run_times": ["a free atom's levels in PySCF, in r²SCAN and then Hartree–Fock, to choose its frozen core, 2 runs (1 atoms): 18 to 20 s each on 16 vCPUs (AMD EPYC).", "all-electron runs of a free atom in PySCF: a search of its configurations in r²SCAN, and then LDA, PBE0, ωB97M-V, Hartree–Fock, 2 runs (1 atoms): 261 to 513 s each on 16 vCPUs (AMD EPYC).", "all-electron runs of the pair at each distance in PySCF: a search of its configurations in r²SCAN, and then LDA, PBE0, ωB97M-V, Hartree–Fock (2 atoms): 23,284 s on 32 vCPUs (AMD EPYC).", "a search of the pair's configurations, in all-electron Hartree–Fock in PySCF (2 atoms): 10,081 s on 32 vCPUs (AMD EPYC).", "all-electron runs of a free atom in PySCF, from each high-spin filling of its s and d orbitals: r²SCAN, LDA, PBE0, ωB97M-V, Hartree–Fock, 2 runs (1 atoms): 156 to 257 s each on 16 vCPUs (AMD EPYC, Intel Xeon).", "all-electron r²SCAN single points without spin in PySCF, of the pair and its atoms (2 atoms): 777 s on 16 vCPUs (AMD EPYC)."]}